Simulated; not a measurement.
{"formula": "Nd2Co2Al", "space_group": "Immm", "property": "phonon-limited electrical resistivity", "method": {"name": "An attempt at harmonic phonons and their coupling to the electrons by linear response in r²SCAN, without spin–orbit coupling, and then at the Boltzmann equation, whose result our own script scales to the converged plasma energy", "program": "our DFT code", "known_error": "In our tests it gave 0.35 to 1.6 times the measured resistivities of 37 compounds, and typically 0.85 times, but no crystal in those tests has 4f moments."}, "notes": ["Our DFT code relaxed the crystal again in r²SCAN, where its volume is 4.2% smaller, its cell's proportions change by 12% and its atoms move by up to 0.10 Å. Linear response gave its harmonic phonons and their coupling to the electrons, on a mesh that stands for a supercell 12 Å wide. The electrons' smearing of 0.4 eV, with which the phonons were calculated, can hide a weak charge-density wave. For the sums over the Fermi surface, the phonons and their coupling were interpolated onto a much denser mesh.", "Spin fluctuations are left out, and if they are strong here they would add to the resistivity. The 4f moments of Nd, which would scatter the carriers too, are left out.", "The remaining notes are on the crystal's structure and ground state.", "Nd is calculated as trivalent, with its 4f electrons held in the core, so their moment and levels are left out. Its PAW file is pslibrary's, regenerated with an added f projector that was set by agreement with VASP.", "r²SCAN puts the magnetic metals Cr, Fe and Co too low in energy beside many of their compounds, so one that has been made can seem unstable, most of all where that element is among its competing phases.", "r²SCAN can give a metal moments that are too large, or that the real one lacks, and can choose the wrong order."], "caution": "Some of these results are doubtful; see the notes after them.", "values": {"resistivity_300K_microohm_cm": null}, "structure": {"cell": {"a": 4.292, "b": 5.156, "c": 9.285}, "sites": [["Nd", "4i", 0, 0, 0.3069], ["Co", "4g", 0, 0.2666, 0], ["Al", "2b", 0, 0.5, 0.5]], "relaxed_in": "r²SCAN", "starting_structure": "a calculated one from the Materials Project"}, "ground_state": {"method": "r²SCAN", "program": "our DFT code", "energy_above_hull_meV_per_atom": 76, "magnetic_order_without_4f_moments": "ferromagnetic"}, "notes_on_the_results": {"notes": ["No value is given. The ground state has moments, which a run in PBEsol didn't keep, and this calculation is of the crystal without them.", "The run's numbers follow all the same. They may be far off.", "By the Boltzmann equation, phonons give a perfect crystal 84.0 μΩ cm at 300 K, as the inverse of its mean conductivity. It is 60.3 along a, 93.1 along b and 119 along c.", "Carriers, in r²SCAN: a plasma energy of 3.01 eV, 0.80 states per eV per atom at the Fermi level, and a root mean square speed of 0.29 × 10⁶ m/s. The plasma energy is a root mean square over directions. It is 3.37 along a, 3.07 along b and 2.55 along c.", "Scattering: λ = 0.66, and λ_tr = 0.63 with each collision counted by how much it turns the current. Half of λ_tr comes from phonons under 12.2 meV. The lifetime, by Drude's formula, is 6.42 fs.", "In μΩ cm, the resistivity is 1207 λ_tr over the square of the plasma energy in eV, times 0.97 for how fully 300 K excites the phonons, and times 1.03 for the rest: the current favours the states that scatter least, and the bands change within kT of the Fermi level. With only the temperature and the phonons' excitation changed, as in Ziman's formula, it rises by 0.350% per K at 300 K, and falls to 15.9 μΩ cm at 77 K, where that formula errs high. Half of the resistivity at 77 K comes from phonons under 11.3 meV.", "The mean free path, weighted by the current, is 2.67 nm. That is so short that a real crystal's resistivity would begin to saturate, below this value. A square wire 8 nm wide along a, the best of three directions at right angles, would have 71.7 μΩ cm, if its walls scatter every electron diffusely. Wires in other directions may differ: in our two tests on cubic metals, they gave up to 7% more in NiAl, and about twice as much in ReO₃.", "By Drude's formula, the resistivity is scaled from the plasma energy on the Fermi surface's mesh to the converged one. The mean free path isn't scaled, and its change with the mesh isn't given. With an eighth of the points on the mesh for the Fermi surface, the resistivity comes out within 1%, and the wire's differs by under 1%. The density of states on the mesh for the Fermi surface is 4% below the converged one, so λ is probably about as much too low. The figure that is given for the states at the Fermi level is the converged one, and not the mesh's. The phonons' own mesh wasn't refined. At q = (0, 0.5, 0.5) and q = (0.5, 0, 0.5) in the reciprocal axes of the cell that is given, where a distortion would double the primitive cell, the phonons are merely interpolated, so an instability there could be missed."]}, "run_times": {"this_property": ["Our DFT code, r²SCAN single point, 2 runs (5 atoms): 4 s (96 k-points) and 9 s (864 k-points) on 4 vCPUs (AMD EPYC).", "Our DFT code, r²SCAN relaxation (5 atoms, 432 k-points, 7 steps): 12 s on 4 vCPUs (AMD EPYC).", "Our DFT code, r²SCAN DFPT electron–phonon coupling with its ground state, Boltzmann resistivity and Eliashberg equations (5 atoms, 432 k-points, 16-point q-mesh, 8,192-point fine k- and q-mesh): 69 min on 60 vCPUs (Intel Xeon).", "Together these used 69 vCPU-hours."]}}